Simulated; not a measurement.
{"formula": "MgPd2Si", "space_group": "Pnma", "property": "orbital make-up of the electronic states", "method": {"name": "r²SCAN, with Löwdin's projections of the states", "program": "our DFT code", "known_error": "In our tests on 61 crystals, our DFT code and VASP agreed within 0.05 eV on a centre and 1 point on a share nine times in ten, but another choice of orbitals often changes a share by 10 to 60% of itself, and typically moves a centre by 0.1 eV, or by 0.3 for an early metal's d and 0.7 for a metal's p."}, "notes": ["Our DFT code projects the states on free atoms' orbitals, made orthogonal by Löwdin's method, and our own script averages over energy, so counts and shares are approximate.", "A shell's centre is the mean energy of the middle 80% of its filled states, over all its element's atoms, and its marks are the means around their 10% and 90% points. Its count includes its share of the bonds, so a formally empty shell has one too.", "Energies are from the Fermi level, and states are counted down to −12 eV, or −17 for Si 3p. A shell may have gaps between its marks, so its centre is a mean and needn't be a level. Weight in a distant band can pull a mark far out, and the centre too.", "Densities of states are of both spins, and are converged to about 5%, except beside narrow peaks and in dips. Those at the Fermi level are averaged over about 0.1 eV, so beside a steep edge they take in its tail.", "The rest of the states lies in shells that aren't named, such as most elements' outer s, or in no orbital, as between the atoms. Most metals' empty p shells aren't projected on, so their neighbours' counts and shares take in part of that weight."], "caution": "The crystal's structure or ground state is in some doubt; see the notes after the results.", "values": {"filled_shells": {"Pd 4d": {"electrons_per_atom": 9.4, "centre_eV": -3.7, "lower_mark_eV": -5.6, "upper_mark_eV": -2.0}, "Si 3p": {"electrons_per_atom": 3.2, "centre_eV": -4.03, "lower_mark_eV": -6.3, "upper_mark_eV": -0.7}}, "states_at_the_fermi_level_per_eV_per_atom": 0.37, "mean_states_per_eV_per_atom_in_ranges_from_the_fermi_level": {"−1.5 to 0 eV": 0.34, "−0.3 to 0 eV": 0.34, "0 to 0.3 eV": 0.33, "0 to 1.5 eV": 0.26}, "shares_at_the_fermi_level_percent": {"Si 3p": 36, "Pd 4d": 29, "the rest": 35}, "states_at_the_fermi_level_per_eV_per_atom_of_its_element": {"Pd 4d": 0.21, "Si 3p": 0.54}}, "structure": {"cell": {"a": 6.696, "b": 6.992, "c": 5.34}, "sites": [["Mg", "4c", -0.0003, 0.25, 0.093], ["Pd", "8d", 0.1726, 0.5488, 0.3562], ["Si", "4c", 0.1193, 0.25, 0.5857]], "relaxed_in": "r²SCAN", "starting_structure": "a calculated one from the Alexandria database"}, "ground_state": {"method": "r²SCAN", "program": "our DFT code", "energy_above_hull_meV_per_atom": 15, "magnetic_order": "none"}, "notes_on_the_results": {"notes": ["Within 1.5 eV of the Fermi level the density of states, per eV and atom and averaged over about 0.1 eV, is highest (0.45) at the lower end of that range. Within 1.5 eV of the Fermi level it is lowest (0.15) at +1.00 eV.", "The remaining notes are on the crystal's structure and ground state.", "The crystal lies 15 meV per atom above another structure of this formula, one from OQMD in space group Cmcm."]}, "run_times": {"this_property": ["Our DFT code, r²SCAN single point with density of states (16 atoms, 210 k-points, 1,200-point k-mesh for the density of states): 40 s on 16 vCPUs (AMD EPYC)."]}}